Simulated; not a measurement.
{"formula": "Ba4SrCl10", "space_group": "I4/m", "property": "band gap", "method": {"name": "HSE06, without phonons or spin–orbit coupling, but for the values that name the coupling", "program": "dft"}, "notes": ["Coordinates of k are in the reciprocal axes of the conventional cell."], "values": {"band_gap_eV": 6.79, "gap_type": "direct", "valence_top_at": "zone-boundary point k = (1, 0, 0)", "conduction_bottom_at": "zone-boundary point k = (1, 0, 0)", "least_direct_gap_eV": 6.79, "band_gap_with_spin_orbit_eV": 6.79}, "structure": {"cell": {"a": 11.42, "c": 7.226}, "sites": [["Ba", "8h", 0.2017, 0.3996, 0], ["Sr", "2a", 0, 0, 0], ["Cl", "4d", 0, 0.5, 0.25], ["Cl", "16i", 0.0979, 0.1951, 0.2435]], "relaxed_in": "r²SCAN+rVV10", "starting_structure": "a calculated one from the Alexandria database"}, "ground_state": {"method": "r²SCAN+rVV10", "program": "dft", "energy_above_hull_meV_per_atom": 21, "band_gap_eV": 5.84, "magnetic_order": "none"}, "notes_on_the_results": {"notes": ["The valence bands are as high at the zone-boundary point k = (0.5, 0.5, 0), to within 0.01 eV.", "Spin–orbit coupling doesn't change the gap in r²SCAN on this structure, and so is taken not to change HSE06's."], "on_the_method": {"known_error": "In our tests on 19 halides to which it gave over 6 eV, HSE06 was 2 eV narrower than the measured gap on average."}}, "run_times": {"this_property": ["HSE06 single point with band energies (15 atoms, 3×3×3 k-mesh, bands at 4 k-points): 18 s on 16 vCPUs (AMD EPYC).", "r²SCAN single point, 2 runs (15 atoms): 10 s (24 k-points) and 18 s (96 k-points) on 4 vCPUs (AMD EPYC).", "r²SCAN single point with band energies (15 atoms, 24 k-points, bands at 36 k-points): 8 s on 16 vCPUs (AMD EPYC).", "r²SCAN single point with band energies (15 atoms, 24 k-points, bands at 18 k-points): 12 s on 4 vCPUs (AMD EPYC).", "r²SCAN+SOC single point with band energies (15 atoms, 24 k-points, with a search for the band edges over many further k-points): 25 s on 16 vCPUs (AMD EPYC).", "Together these used 16 vCPU-minutes.", "Of these, the runs added for a study of the band edges with spin–orbit coupling (methods run: r²SCAN, r²SCAN+SOC) used 11 vCPU-minutes.", "A calculation may also rest on runs that weren't added for it."]}}